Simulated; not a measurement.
{"fragment": "SiH3", "formula": "SiH3", "covered_by": "(Cp)*, 3 in the cell, or 1.9 a nm²", "abbreviations": {"Cp": "cyclopentadienyl, C5H5"}, "face": "NiSi(111)", "about": "Part of a network of reactions for the thermal atomic layer deposition of NiSi on itself. The slab was cut from the crystal at rev-vdW-DF2's lattice (a = 5.156, b = 3.364, c = 5.600 Å), and is 8.2 Å thick, with its lowest 57% of atoms held and Ni and Si outermost. In rev-vdW-DF2 it had the lowest surface energy, by only 1 to 3%, of 39 endings of 9 low-index faces that aren't polar, each in its smallest cell, at chemical potentials midway between those of the film's equilibria with its two neighbouring solids. In rev-vdW-DF2's tests of this slab with Cl, CO and an adatom, a finer k-mesh than the energies' moved an energy of adsorption by up to 0.01 eV (0.8%), a wider cell (where the site was the same) by 0.009 eV (0.7%), and more held layers by 0.03 eV (2.3%), where the percentages are of those energies' mean size.", "method": "Plane-wave PAW DFT in our DFT code. rev-vdW-DF2 made the structures and vibrations, from starts that learned potentials proposed, and r²SCAN+rVV10, optB88-vdW and RPBE are single points on those structures. optB88-vdW is close kin to rev-vdW-DF2, so their agreement shows little. RPBE has no dispersion, so it binds large fragments too weakly, to the slab and to each other. A star marks what is adsorbed. Energies are electronic, with no zero-point energy unless they say so. PET-MAD ran with D3 dispersion. The slab is Ni56Si64, with its lowest 68 atoms held, in a cell of 1.54 nm² by 25 Å, with a dipole correction. Its k-mesh is 2×2 shifted for structures and 3×3 shifted for energies, which are extrapolated from a Gaussian smearing of 0.2 eV. Each energy had a search for lower electronic states. rev-vdW-DF2's also tested for a magnet, and the other methods have spin only where it found one. In a bond or a structure the slab's atoms are marked (s) and the layer's (l), and z is from the slab's highest atom under the layer alone. Atoms count as bonded within 1.22 times the sum of their covalent radii plus 0.1 Å, and hollows of different stacking aren't told apart. Wavenumbers are with the slab held still, so by the reduced mass the stretch of a bond to one of its atoms is too low, by up to about half where that atom is much the lighter. The layer is held still too, so the stretch of a heavy atom's bond to one of its light atoms can be several times too low. The layer's copies are spectators, and whatever the equation names is added to them. Every structure has that same count, which stay whole on the slab but are arranged anew, and its energy is taken against the layer alone, as its own search arranged it, which needn't be the lowest way. What is added can squeeze the spectators into the rest of a small cell, which can cost more than on a wide face at this coverage. Only a metal atom that is added, bare or in a complex, may bond to spectators, and not if one of its ligands is their like. Any other bond to one counts as another species, and so as another step. Whether such a layer would form, or last at a process's temperature, isn't tested here.", "the_layer_alone_in_rev-vdW-DF2": {"copies_by_their_bonds": {"C to 1 Si (×3)": 3}}, "known_errors": ["Against 9 binding energies of H, O and small molecules on Ru, Rh and Ir, derived from measurements, the mean absolute error was 0.33 eV (29% of the mean size) in rev-vdW-DF2, 0.49 (43%) in r²SCAN+rVV10, 0.33 (29%) in optB88-vdW and 0.29 (25%) in RPBE. In rev-vdW-DF2, all of them were too strong. RPBE's error is mostly that of NH₃ and two alkanes, which it binds too weakly or not at all. In rev-vdW-DF2, 7 differences between them of over 0.2 eV (0.61 on average) were 25% off, and 100% had the right sign. So rev-vdW-DF2 missed our pass mark (0.2 eV and 25%, with differences under 50% off and 85% right in sign). Trends between faces are barely tested. No measured case had a halogen, a precursor or a large ligand, or was on Mo or a compound.", "That check is of clean faces. Among spectators only two values were checked, water's binding among O on Ru and CO's barrier to burning among O on Rh (with 0.44 of a layer, against the measured 0.5), and the mean absolute error was 0.18 eV (20% of the mean size) in rev-vdW-DF2, 0.33 (37%) in r²SCAN+rVV10, 0.18 (21%) in optB88-vdW and 0.27 (30%) in RPBE. These are too few for a pass.", "A lower arrangement may exist. A fragment that is no step's reactant has seldom had such a start.", "Of 161 random states and tops on covered faces, a search twice as long from another seed found one lower by over 0.1 eV for 29 (18%), by 1.12 eV at most, and only a higher one for 25. It found one for 1 of the 2 that had none.", "In 14 random cases with no spin in the narrower cells, VASP's r²SCAN+rVV10 gave the saddles' heights over their two ends within 0.008 eV of this program's on average (1.0% of their mean size), and 0.04 eV at worst."], "search": "The learned potential PET-MAD relaxed 64 starts, and then 32 changes to the lowest. Some were set aside, as it bonded to a spectator (6 starts). Another learned potential relaxed the lowest again. DFT relaxed 4 of the proposed structures.", "reaction": "SiH4(g) → SiH3* + 0.5 H2(g)", "its_energy_eV": {"covered": {"rev-vdW-DF2": -0.9, "r²SCAN+rVV10": -0.97, "optB88-vdW": -0.98, "RPBE": -0.55, "range": "0.43 eV, 51% of their mean size (0.08 eV without RPBE)", "signs": "agree"}, "clean": {"rev-vdW-DF2": -0.88, "r²SCAN+rVV10": -0.97, "optB88-vdW": -0.89, "RPBE": -0.53}}, "rise_from_the_clean_face_eV": {"rev-vdW-DF2": -0.02, "r²SCAN+rVV10": 0.0, "optB88-vdW": -0.09, "RPBE": -0.02, "range": "0.09 eV, of values near zero (0.09 eV without RPBE)", "signs": "too near zero to tell"}, "in_rev-vdW-DF2": {"bonded": "Si to 1 Si", "bonded_on_the_clean_face": "Si to 1 Si", "bonds_to_the_slab_Å": {"Si1–Si(s)": [2.36]}, "own_bonds_Å": {"Si1–H2": 1.5, "Si1–H3": 1.5, "Si1–H4": 1.5}, "bader_charge_e": -0.08, "bader_charges_e": {"Si1": 1.89, "H2": -0.66, "H3": -0.66, "H4": -0.65}, "work_function_eV": {"the_layer_alone": 3.72, "with_it": 3.96}, "wavenumbers_cm-1": "55 82 120 280 471 475 832 900 905 2096 2112 2124", "to_the_nearest_spectators_Å": ["H4–H(l) 2.30", "H4–H(l) 2.94", "H2–H(l) 3.72"], "structure_Å": "Si1 0.00 0.00 2.34; H2 0.78 -1.00 3.14; H3 -1.45 -0.16 2.69; H4 0.42 1.37 2.80; Si(s) 0.43 -0.34 0.04; H(l) 2.04 2.79 2.00; H(l) -0.96 3.94 2.44; H(l) 3.34 -3.49 2.09"}, "notes": ["Some of the clean face's values are from a cell of another width."], "run_times": ["a search for a fragment's layers with the learned potential PET-MAD (200 atoms): 3,803 s on 16 vCPUs (AMD EPYC).", "anneals by molecular dynamics, and relaxations with a learned potential, and not DFT (150 atoms): 98 s on one shared H100.", "relaxations with a learned potential, and not DFT, 2 runs (150 to 154 atoms): 2 s each on one shared H100.", "rev-vdW-DF2 relaxation of a slab in our DFT code, 8 runs (150 to 154 atoms): 101 to 405 s each on 16 vCPUs (AMD EPYC, Intel Xeon).", "rev-vdW-DF2 single point on a slab in our DFT code, with a search for lower electronic states, 4 runs (150 to 154 atoms): 44 to 1,449 s each on 16 vCPUs (AMD EPYC, Intel Xeon).", "a search for a fragment's poses with the learned potential PET-MAD (124 atoms): 266 s on 16 vCPUs (Intel Xeon).", "a search for a fragment's poses among spectators with the learned potential PET-MAD (154 atoms): 451 s on 16 vCPUs (AMD EPYC).", "r²SCAN+rVV10 single point on a slab in our DFT code, with a search for lower electronic states, 2 runs (150 to 154 atoms): 278 to 563 s each on 16 vCPUs (AMD EPYC, Intel Xeon).", "optB88-vdW single point on a slab in our DFT code, with a search for lower electronic states, 2 runs (150 to 154 atoms): 76 to 192 s each on 16 vCPUs (AMD EPYC, Intel Xeon).", "RPBE single point on a slab in our DFT code, with a search for lower electronic states, 2 runs (150 to 154 atoms): 88 to 289 s each on 16 vCPUs (Intel Xeon).", "rev-vdW-DF2 force constants of an adsorbate by finite differences in our DFT code (154 atoms): 787 s on 16 vCPUs (AMD EPYC)."]}